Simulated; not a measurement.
{"material": "amorphous Sb₃₆Ge₂₄Te₂₆S₁₄", "family": "infrared chalcogenide glasses", "design": {"base": "Sb", "second": "Te", "second_percent": 26, "third": "S", "third_percent": 14, "fourth": "Ge", "fourth_percent": 24}, "nominal_atomic_percent": {"Ge": 24.0, "S": 14.0, "Sb": 36.0, "Te": 26.0}, "method": "One cell of this glass, which learned potentials quenched from the melt and DFT then relaxed. One cell's values scatter about the glass's. The melts were cooled under a load, which was chosen to bring six trial glasses near their measured densities. So fast a quench leaves more disorder than a real glass has, and the composition may really crystallise or unmix. VASP then calculated the cells in r²SCAN+rVV10 at one k-point, without spin. A learned potential proposes how the ions follow a strain or a field, and directions in which it slides are pinned. That can leave one cell's modulus a fifth too high. The moduli are Voigt's averages, an upper bound. Neighbours are counted within 0.4 Å of the sum of their covalent radii but not across four-membered rings, and their means are over the atoms. The mean bond length averages each kind of bond's median. The formation energy is from the elements' crystals and molecules, with no correction. The electrons' responses are plain r²SCAN's. The spectrum is of independent electrons on a finer mesh, with the empty bands raised by HSE06's shift. Tauc's line is fitted where α is 100,000 to 400,000 per cm. The index is at 1550 nm, from that spectrum alone. The index leaves out the defects' absorption, below the Tauc gap or under 0.25 eV in r²SCAN. A nearly gapless cell's index can be a fifth from the others'.", "check_against_measurements": {"summary": "Against measurements on chalcogenide films and glasses, this method's mean error, and its root-mean-square error in a change, were: density 3% low and 4% (32 cases, and 1 with no value); Young's modulus 14% low and 20% (32 cases); index 7% high and 11% (18 cases); dielectric constant κ 4% high and 24% (8 cases, and 2 with no value); Tauc gap 22% low and 29% (27 cases). Over amorphous materials of all sorts, they were 1% high and 2% for 50 bond lengths, and 1% high and 13% for 53 coordination numbers. Between like materials the Tauc gap did no better than predicting no change. There were too few cases to judge dielectric constant κ. No formation energy or thermal conductivity was compared.", "properties": {"density": {"bar": "met", "least_change_taken_as_resolved": "10%"}, "Young's modulus": {"bar": "missed, with an error in a change of 20%, against a bar of 13% and 44% for predicting no change", "least_change_taken_as_resolved": "22%"}, "refractive index": {"bar": "missed, with an error in a change of 11%, against a bar of 3.5% and 22% for predicting no change", "least_change_taken_as_resolved": "13%"}, "mean bond length": {"bar": "missed, with an error in a change of 2.7% among films, against a bar of 2% and 22% for predicting no change", "least_change_taken_as_resolved": "4%"}, "mean coordination number": {"bar": "missed, with an error in a change of 13% (15% among films), against a bar of 10% and 69% for predicting no change", "least_change_taken_as_resolved": "17%"}}, "failed": {"Tauc gap, between like materials": "an error in a change of 29%, against a bar of 9% and 24% for predicting no change"}}, "atoms_in_the_cell": {"Ge": 24, "S": 14, "Sb": 36, "Te": 26}, "density_g_per_cm3": 5.337, "youngs_modulus_gpa": 26.803, "mean_coordination": 2.86, "mean_bond_length_angstrom": 2.682, "formation_energy_ev_per_atom": 0.007, "static_dielectric_constant": 28.218, "refractive_index": 4.535, "tauc_gap_ev": 0.677, "bulk_modulus_gpa": 19.305, "shear_modulus_gpa": 10.564, "electronic_dielectric_constant": 16.696, "hse06_gap_between_levels_at_gamma_ev": 0.95, "failures": [], "structure_from_the_learned_potential": {"cubic_cell_side_angstrom": 14.415, "positions_angstrom": {"Ge": [[9.06, 4.058, 1.21], [2.595, 10.509, 4.377], [11.441, 12.81, 6.505], [12.831, 9.906, 4.202], [1.566, 12.685, 1.149], [12.18, 4.926, 9.819], [5.717, 12.302, 5.939], [11.951, 9.402, 6.47], [10.22, 5.759, 14.22], [3.421, 7.919, 7.298], [9.073, 9.88, 0.833], [3.089, 4.545, 1.549], [4.221, 8.974, 5.277], [13.16, 6.068, 6.264], [0.671, 8.923, 4.705], [1.304, 6.824, 3.541], [3.05, 6.221, 11.141], [14.117, 0.351, 7.121], [7.925, 8.49, 11.969], [11.419, 13.87, 8.794], [6.998, 4.441, 2.667], [9.564, 6.632, 12.011], [3.417, 0.554, 9.566], [9.301, 14.081, 12.506]], "S": [[10.799, 0.014, 5.143], [2.137, 0.686, 11.408], [13.621, 14.054, 9.22], [11.267, 7.285, 6.962], [13.057, 6.946, 10.2], [6.146, 10.01, 5.921], [1.501, 6.09, 12.758], [6.158, 6.654, 9.337], [13.034, 4.356, 7.767], [6.686, 2.055, 2.523], [0.003, 9.976, 11.929], [9.081, 10.208, 12.93], [12.18, 4.981, 13.43], [10.742, 1.581, 8.477]], "Sb": [[7.9, 1.306, 4.472], [3.688, 10.981, 2.037], [9.063, 13.849, 0.799], [11.399, 8.428, 11.221], [0.187, 2.009, 3.894], [2.864, 1.049, 3.686], [10.064, 2.132, 11.898], [3.845, 5.311, 7.186], [6.882, 8.851, 2.733], [11.949, 1.929, 6.313], [11.254, 7.675, 3.562], [0.69, 3.415, 1.14], [7.226, 1.319, 8.456], [3.211, 7.197, 1.727], [5.066, 6.931, 3.858], [14.044, 12.413, 5.726], [5.208, 8.956, 8.942], [1.756, 9.438, 13.568], [1.588, 3.626, 12.623], [5.505, 5.557, 12.019], [6.763, 12.202, 0.104], [13.892, 5.942, 1.807], [1.756, 4.766, 5.217], [12.324, 2.527, 13.672], [4.675, 12.555, 10.034], [8.414, 6.872, 8.193], [0.69, 8.058, 7.26], [5.46, 8.259, 13.105], [12.642, 11.032, 13.577], [5.158, 13.472, 2.2], [12.077, 4.895, 3.764], [2.922, 12.734, 5.798], [1.034, 12.815, 11.35], [8.614, 7.682, 4.755], [4.064, 3.664, 3.846], [9.439, 4.842, 10.039]], "Te": [[13.597, 2.95, 10.938], [3.077, 11.955, 13.182], [10.859, 11.874, 1.624], [8.99, 9.286, 9.572], [8.392, 4.846, 4.973], [13.597, 10.251, 8.35], [2.909, 0.749, 0.877], [5.665, 1.638, 6.177], [2.014, 4.787, 9.269], [7.965, 2.926, 13.529], [14.37, 10.17, 1.262], [5.219, 2.404, 10.047], [4.532, 3.664, 14.001], [3.011, 8.809, 10.734], [9.769, 10.848, 6.347], [10.421, 12.433, 10.743], [2.021, 1.485, 7.366], [6.959, 12.785, 8.357], [11.183, 8.087, 0.75], [7.573, 12.86, 4.063], [2.752, 11.36, 8.241], [13.751, 13.657, 13.465], [6.635, 13.965, 12.287], [10.974, 2.474, 2.036], [7.26, 7.117, 0.568], [13.939, 13.734, 3.133]]}}, "structure_relaxed_by_dft": {"cubic_cell_side_angstrom": 14.546, "positions_angstrom": {"Ge": [[9.144, 4.059, 1.17], [2.642, 10.714, 4.551], [11.238, 12.972, 6.577], [13.016, 10.193, 4.305], [1.534, 12.859, 1.077], [12.369, 5.035, 9.872], [5.748, 12.237, 6.108], [12.056, 9.712, 6.605], [10.433, 5.745, 14.4], [3.448, 7.792, 7.225], [9.357, 9.828, 0.858], [3.14, 4.764, 1.475], [4.256, 9.026, 5.294], [13.544, 6.361, 6.501], [0.715, 9.127, 4.871], [1.493, 7.123, 3.564], [3.186, 6.045, 11.12], [13.761, 0.486, 7.146], [8.078, 8.481, 12.11], [11.389, 13.942, 8.93], [7.001, 4.455, 2.532], [9.755, 6.64, 12.202], [3.715, 0.269, 9.465], [9.378, 14.099, 12.694]], "S": [[10.367, 0.063, 5.329], [2.254, 0.55, 11.269], [13.56, 14.489, 9.31], [11.522, 7.534, 6.957], [13.161, 7.105, 10.244], [6.209, 10.0, 6.026], [1.567, 6.002, 12.69], [6.304, 6.588, 9.305], [13.027, 4.515, 7.748], [6.652, 2.03, 2.428], [14.453, 10.05, 12.006], [9.225, 10.211, 13.079], [12.367, 4.859, 13.646], [10.603, 1.545, 8.716]], "Sb": [[7.514, 1.454, 4.586], [3.612, 11.135, 2.121], [9.054, 13.765, 0.845], [11.514, 8.523, 11.333], [0.356, 2.086, 4.032], [2.964, 1.07, 3.488], [10.304, 2.012, 12.126], [4.13, 5.255, 7.098], [7.074, 9.04, 2.685], [11.497, 1.959, 6.451], [11.425, 7.864, 3.75], [0.731, 3.623, 1.188], [7.193, 1.373, 8.209], [3.361, 7.459, 1.66], [5.216, 7.092, 3.767], [13.838, 12.62, 5.907], [5.235, 8.892, 8.905], [1.622, 9.479, 13.641], [1.426, 3.574, 12.843], [5.638, 5.545, 12.135], [6.805, 12.051, 0.141], [14.16, 6.17, 1.917], [1.935, 5.001, 5.203], [12.408, 2.419, 14.084], [5.048, 12.477, 10.341], [8.601, 6.781, 8.319], [0.8, 8.304, 7.482], [5.569, 8.254, 13.198], [12.806, 11.194, 13.656], [5.172, 13.564, 2.098], [12.562, 5.242, 4.126], [3.068, 12.834, 6.161], [1.056, 12.943, 11.324], [8.708, 7.741, 4.719], [4.115, 3.763, 3.735], [9.662, 4.827, 10.267]], "Te": [[13.874, 3.077, 10.94], [3.035, 11.952, 13.244], [11.009, 11.948, 1.674], [9.147, 9.237, 9.665], [8.534, 4.875, 4.793], [13.17, 10.961, 8.578], [2.966, 0.771, 0.682], [5.192, 1.447, 6.253], [2.247, 4.608, 9.162], [8.128, 3.0, 13.534], [14.513, 10.307, 1.266], [5.66, 1.989, 10.384], [4.773, 3.802, 14.206], [3.182, 8.651, 10.852], [9.725, 10.893, 6.281], [10.54, 12.466, 10.93], [1.346, 1.827, 6.815], [7.107, 12.895, 8.381], [11.472, 8.032, 0.868], [7.404, 13.029, 4.179], [2.87, 11.331, 8.528], [13.925, 13.794, 13.492], [6.659, 14.017, 12.6], [11.012, 2.439, 2.013], [7.419, 7.191, 0.568], [13.898, 14.064, 3.261]]}}, "run_times": ["melt and quench on a learned NEP in LAMMPS, and an anneal on PET-MAD-S 1.6, 6 runs (100 atoms): 1,140 to 1,250 s each on 4 vCPUs (AMD EPYC).", "r²SCAN+rVV10 relaxation in VASP, 6 runs (100 atoms): 440 to 1,188 s each on 16 vCPUs (AMD EPYC, Intel Xeon).", "r²SCAN response to a field in VASP, 3 runs (100 atoms): 2,547 to 3,935 s each on 16 vCPUs (Intel Xeon).", "r²SCAN+rVV10 force constants in VASP, 2 runs (100 atoms): 681 to 682 s each on 16 vCPUs (AMD EPYC).", "r²SCAN+rVV10 elastic constants in VASP, 6 runs (100 atoms): 782 to 1,989 s each on 16 vCPUs (AMD EPYC, Intel Xeon).", "HSE06 levels in VASP, 4 runs (100 atoms): 129 to 216 s each on 16 vCPUs (AMD EPYC, Intel Xeon).", "r²SCAN optical spectrum in VASP, 4 runs (100 atoms): 460 to 743 s each on 16 vCPUs (AMD EPYC, Intel Xeon).", "r²SCAN response to a field in VASP, with no result: 76 s on 16 vCPUs (Intel Xeon)."]}